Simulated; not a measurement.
{"formula": "Cs2CdBiH", "space_group": "P2_1/m", "property": "Bader charges", "method": {"name": "r²SCAN+rVV10, with Bader's analysis of the density", "program": "our DFT code", "known_error": "In our tests on over 100 crystals, our DFT code's and VASP's mean charges of an element differed by 0.01 e in the median, and by about 0.3 e at most, in perchlorates, where our DFT code's match a calculation with all the electrons."}, "notes": ["A Bader charge is not an oxidation state: in a salt it's usually smaller, and in an alloy it also counts how the atoms share the space.", "Our own script averages the atoms' charges, and gives any maximum of the density on a bond between two like atoms of a non-metal or metalloid to those atoms.", "The values leave out spin–orbit coupling.", "The remaining notes are on the crystal's structure and ground state.", "Without spin–orbit coupling, the gap in r²SCAN+rVV10 of a compound of Pb, Bi or Po can be far wider than the real one, as it is in PbTe and Bi₂Te₃.", "With spin–orbit coupling a gap in r²SCAN+rVV10 is usually too narrow, so it needn't be nearer the real one than the gap without."], "values": {"mean_charges_e": {"Cs": 0.71, "Cd": 0.17, "Bi": -1.06, "H": -0.54}, "mean_basin_volumes_Å3": {"Cs": 43.5, "Cd": 30.0, "Bi": 58.4, "H": 15.4}}, "structure": {"cell": {"a": 7.923, "b": 4.874, "c": 10.491, "beta": 108.08}, "sites": [["Cs", "2e", 0.1911, 0.25, 0.3981], ["Cs", "2e", 0.2076, 0.25, 0.9608], ["Cd", "2e", 0.5451, 0.25, 0.7591], ["Bi", "2e", 0.6548, 0.25, 0.287], ["H", "2e", 0.7933, 0.25, 0.8234]], "relaxed_in": "r²SCAN+rVV10", "starting_structure": "a calculated one from the Alexandria database"}, "ground_state": {"method": "r²SCAN+rVV10", "program": "our DFT code", "energy_above_hull_meV_per_atom": 19, "magnetic_order": "none"}, "run_times": {"this_property": ["Our DFT code, r²SCAN+rVV10 single point with Bader charges (10 atoms, 96 k-points): 47 s on 4 vCPUs (Intel Xeon)."]}}